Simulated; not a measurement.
{"step": "cyclo[C(O)CCH2CHCCCH2CH2]* → cyclo[CCCH2CH2CCCH2CH]* + O*", "face": "Ir(100)", "about": "Part of a network of reactions for the thermal atomic layer deposition of Ir on itself. The slab was cut from the crystal at rev-vdW-DF2's lattice (a = 3.859 Å), and is 7.7 Å thick, with its lowest 60% of atoms held. In rev-vdW-DF2 its surface energy is 22% above that of the lowest face that was tried, (111). In rev-vdW-DF2's tests of this slab with Cl, CO and an adatom, a finer k-mesh than the energies' moved an energy of adsorption by up to 0.009 eV (0.5%), a wider cell (where the site was the same) by 0.02 eV (0.9%), and more held layers by 0.06 eV (3.3%), where the percentages are of those energies' mean size. This face is as it was cut. A real clean Ir(100) takes on a denser, nearly hexagonal top layer, which many adsorbates undo, and which wasn't calculated.", "method": "Plane-wave PAW DFT in our DFT code. rev-vdW-DF2 made the structures and vibrations, from starts that learned potentials proposed, and r²SCAN+rVV10, optB88-vdW and RPBE are single points on those structures. optB88-vdW is close kin to rev-vdW-DF2, so their agreement shows little, and RPBE has no dispersion, so it binds large fragments too weakly. A star marks what is adsorbed. Each fragment is alone in its cell on a clean face, where a film that grows is crowded and rough. Energies are electronic, with no zero-point energy unless they say so. The slab is Ir80, with its lowest 48 atoms held, in a cell of 1.19 nm² by 25 Å, with a dipole correction. Its k-mesh is 2×2 shifted for structures and 3×3 shifted for energies, which are extrapolated from a Gaussian smearing of 0.2 eV. Each energy had a search for lower electronic states. rev-vdW-DF2's also tested for a magnet, and the other methods have spin only where it found one. Wavenumbers are with the slab held still, so by the reduced mass the stretch of a bond to one of its atoms is too low, by up to about half where that atom is much the lighter. Reactants and products are each at their lowest found, and apart, from runs that aren't among those timed here. Atoms count as bonded within 1.22 times the sum of their covalent radii plus 0.1 Å, and hollows of different stacking aren't told apart.", "search": "The learned potential PET-MAD began 18 scans and 40 guesses with the bonds half made, and refined the lowest, which it also tried at 24 other places. Another learned potential climbed from 32 copies of the lowest tops. DFT tried 3 of the lowest paths, and a lower one may exist. Moves between sites and conformers are taken to be faster than the step. One calculator jumped between all these structures, which is the likely cause of any warning on its trajectory's energy.", "known_errors": ["Against 15 barriers of small molecules on Ru, Rh, Ir and NiAl, derived from measurements (three are those of functionals that match molecular beams, one of them RPBE), the mean absolute error was 0.41 eV (46% of the mean size) in rev-vdW-DF2, 0.50 (55%) in r²SCAN+rVV10, 0.35 (39%) in optB88-vdW and 0.16 (18%) in RPBE. On average rev-vdW-DF2 put the 7 from the gas 0.56 eV (77%) too low, the 5 splittings on the surface 0.29 eV (31%) too low and the 3 recombinations 0.28 eV (22%) too high. In rev-vdW-DF2, 29 differences between them of over 0.2 eV (0.87 on average) were 58% off, and 86% had the right sign. So rev-vdW-DF2 missed our pass mark (0.2 eV and 25%, with differences under 50% off and 85% right in sign). RPBE met it. Trends between faces are barely tested. No measured case had a halogen, a precursor or a large ligand, or was on Mo or a silicide.", "A random 162 steps were searched again on PET-MAD alone, about three times as hard and from another seed. In rev-vdW-DF2 its top was over 0.1 eV lower (about 14% of a typical barrier) in 24, and that much higher in 11. Only 10 of the lower ones were converged saddles that lead to the products, and those were at most 0.5 eV lower.", "As a test of the program alone, VASP made r²SCAN+rVV10 single points on the same structures for 1099 steps of smaller fragments without spin. Its barriers differed from our DFT code's by a mean 0.004 eV (0.6% of their mean size), and by at most 0.03."], "outcome": "The top is a saddle that was converged on DFT's forces, with a negative curvature along its mode. DFT relaxations from its two sides gave the structures before and after it. Those could stop at 0.05 eV/Å, so either may be a shelf and no true minimum.", "top_above_the_reactants_eV": {"rev-vdW-DF2": 1.36, "r²SCAN+rVV10": 1.46, "optB88-vdW": 1.36, "RPBE": 1.36, "range": "0.10 eV, 7% of their mean size (0.10 eV without RPBE)"}, "reaction_energy_eV": {"rev-vdW-DF2": 0.07, "r²SCAN+rVV10": 0.15, "optB88-vdW": 0.07, "RPBE": 0.02, "range": "0.13 eV, of values near zero (0.08 eV without RPBE)", "signs": "too near zero to tell"}, "rates": {"about": "By transition-state theory, at kT/h over the highest in free energy of the top and the two sides, with no tunnelling, diffusion or count of equivalent paths. Where two fragments meet, a constant is per site, and is to be multiplied by both coverages. The adsorbate's atoms vibrate harmonically on a rigid slab, with imaginary modes and those under 50 cm⁻¹ raised to that, which understates the entropy of what is loosely bound.", "°C": [200, 300, 400], "forward": {"rev-vdW-DF2_zero_point_change_to_the_top_eV": -0.07, "rev-vdW-DF2_prefactor_over_the_top_at_300_°C_per_s": "1.2e+13", "log10_rate_constant_per_s": {"rev-vdW-DF2": [-0.7, 1.8, 3.5], "r²SCAN+rVV10": [-1.8, 0.9, 2.7], "optB88-vdW": [-0.7, 1.7, 3.5], "RPBE": [-0.7, 1.7, 3.5], "range": [1.1, 0.9, 0.8], "range_without_RPBE": [1.1, 0.9, 0.8]}}, "backward": {"rev-vdW-DF2_zero_point_change_to_the_top_eV": -0.04, "rev-vdW-DF2_prefactor_over_the_top_at_300_°C_per_s": "9.8e+12", "log10_rate_constant_per_s": {"rev-vdW-DF2": [-0.4, 2.0, 3.7], "r²SCAN+rVV10": [-0.7, 1.8, 3.5], "optB88-vdW": [-0.4, 2.0, 3.7], "RPBE": [-1.0, 1.5, 3.3], "range": [0.6, 0.5, 0.4], "range_without_RPBE": [0.3, 0.2, 0.2]}}}, "in_rev-vdW-DF2": {"apart": {"cyclo[C(O)CCH2CHCCCH2CH2]*": "O to 2 Ir; C to 1 Ir (×2); C to 2 Ir (×3)", "cyclo[CCCH2CH2CCCH2CH]*": "C to 2 Ir (×4); C to 1 Ir", "O*": "O to 2 Ir"}, "along_the_path": {"before": {"eV_against_the_top_on_the_structures_mesh": -1.37, "parting_O1–C2_Å": 1.38, "bonded": "O to 2 Ir; C to 1 Ir (×2); C to 2 Ir (×3)"}, "top": {"eV_against_the_top_on_the_structures_mesh": 0.0, "parting_O1–C2_Å": 2.07, "bonded": "O to 2 Ir; C to 2 Ir (×4); C to 1 Ir"}, "after": {"eV_against_the_top_on_the_structures_mesh": -0.89, "parting_O1–C2_Å": 3.66, "bonded": "O to 2 Ir; C to 2 Ir (×4); C to 1 Ir"}}, "at_the_top": {"bonds_to_the_slab_Å": {"O1–Ir(s)": [1.92, 2.06], "C2–Ir(s)": [2.1, 2.23], "C3–Ir(s)": [2.07, 2.11], "C7–Ir(s)": [2.15], "C9–Ir(s)": [2.15, 2.22], "C10–Ir(s)": [2.01, 2.19]}, "own_bonds_Å": {"C2–C3": 1.45, "C3–C4": 1.56, "C4–C7": 1.56, "C7–C9": 1.46, "C9–C10": 1.43, "C10–C11": 1.53, "C2–C14": 1.51, "C11–C14": 1.56}, "bader_charge_e": -1.21, "bader_charges_e": {"O1": -0.72, "C2": -0.12, "C3": -0.22, "C4": 0.04, "C7": -0.08, "C9": -0.25, "C10": -0.2, "C11": 0.05, "C14": 0.06}, "work_function_eV": {"clean": 5.81, "with_it": 4.77}, "d_band_centre_of_the_bonded_atoms_when_clean_eV": -2.02, "largest_move_of_a_slab_atom_Å": 0.19, "wavenumbers_cm-1": "229i 143 175 182 210 273 283 328 348 379 383 424 437 477 542 574 625 646 700 758 800 819 842 891 923 951 981 1027 1047 1126 1162 1180 1185 1205 1249 1265 1285 1307 1396 1420 1435 2901 2938 2947 2955 2986 3002 3038", "structure_Å": "O1 0.00 0.00 1.53; C2 -1.70 -1.15 1.72; C3 -2.83 -0.25 1.62; C4 -4.04 -0.45 2.59; H5 -4.54 0.52 2.71; H6 -3.66 -0.73 3.59; C7 -5.12 -1.48 2.14; H8 -6.05 -1.43 2.72; C9 -4.72 -2.74 1.53; C10 -3.37 -3.21 1.57; C11 -2.59 -3.18 2.89; H12 -2.13 -4.17 3.04; H13 -3.31 -3.02 3.71; C14 -1.49 -2.08 2.89; H15 -1.53 -1.50 3.83; H16 -0.50 -2.54 2.83; Ir(s) -0.14 -1.56 0.19; Ir(s) -0.11 1.30 0.11; Ir(s) -2.89 -1.68 0.07; Ir(s) -2.90 1.17 0.10; Ir(s) -5.63 -1.46 0.06; Ir(s) -5.60 -4.22 0.13; Ir(s) -2.84 -4.36 0.01"}}, "run_times": ["a search for a fragment's poses with the learned potential PET-MAD (96 atoms): 689 s on 16 vCPUs (AMD EPYC).", "a search for a step's saddles with the learned potential PET-MAD (96 atoms): 921 s on 16 vCPUs (AMD EPYC).", "rev-vdW-DF2 search for a saddle and its ends in our DFT code, with the learned potential PET-MAD choosing the steps, 2 runs (96 atoms): 1,320 to 1,332 s each on 16 vCPUs (Intel Xeon).", "rev-vdW-DF2 relaxation of a slab in our DFT code (80 atoms): 58 s on 16 vCPUs (Intel Xeon).", "rev-vdW-DF2 single point on a slab in our DFT code, with a search for lower electronic states, 3 runs (80 to 96 atoms): 29 to 776 s each on 16 vCPUs (AMD EPYC, Intel Xeon).", "r²SCAN+rVV10 single point on a slab in our DFT code, with a search for lower electronic states, 2 runs (80 to 96 atoms): 193 to 450 s each on 16 vCPUs (AMD EPYC, Intel Xeon).", "optB88-vdW single point on a slab in our DFT code, with a search for lower electronic states, 2 runs (80 to 96 atoms): 49 to 259 s each on 16 vCPUs (AMD EPYC, Intel Xeon).", "RPBE single point on a slab in our DFT code, with a search for lower electronic states, 2 runs (80 to 96 atoms): 56 to 69 s each on 16 vCPUs (AMD EPYC).", "searches for saddles and their ends with a learned potential, and not DFT (96 atoms): 9 s on one shared H100.", "rev-vdW-DF2 force constants of an adsorbate by finite differences in our DFT code, 3 runs (96 atoms): 809 to 1,866 s each on 16 vCPUs (AMD EPYC, Intel Xeon)."]}